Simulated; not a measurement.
{"formula": "Nb2Al", "space_group": "P4_2/mnm", "property": "phonon spectrum", "method": {"name": "harmonic phonons by finite displacements in r²SCAN", "program": "The DFT code for the forces and phonopy 4.13 for the interpolation, with our own scripts for the force constants and sums", "known_error": "In our tests on crystals that r²SCAN makes metals without moments, the entropy at 298 K was typically 2% from the measured one and at worst 13% too low (13 crystals), the highest optical frequency at Γ, without any longitudinal shift, typically 4% and at worst 14% (14), and the zone's boundary wasn't tested."}, "notes": ["The force constants are from frozen waves at 6 distinct wavevectors, on a superlattice that is at least 10 Å across.", "The electrons are smeared by 0.15 eV, which weakens any anomaly that comes from the Fermi surface.", "The sums over the modes are given whether or not the crystal survives to each temperature, and leave out anharmonicity, thermal expansion and the electrons' part.", "The k-points can move a metal's low modes far: in our tests a denser mesh raised one by half in one metal, and made a large imaginary one real in another.", "An instability that the Fermi surface causes between the calculated wavevectors could be missed, as could a weak one to a uniform strain.", "The Debye temperature is that of a Debye spectrum with the same mean frequency, and can lie far from the usual one, which rests on the sound waves.", "The dispersion's lines are in the reciprocal axes of the conventional cell, and run from Γ up to the wave that doubles the primitive cell. A point with * is interpolated, which is least sure for the lowest branches, and can make a real mode imaginary."], "structure": {"cell": {"a": 9.968, "c": 5.16}, "sites": [["Nb", "4f", 0.3961, 0.3961, 0], ["Nb", "8i", 0.1273, 0.465, 0], ["Nb", "8j", 0.1814, 0.1814, 0.2528], ["Al", "2a", 0, 0, 0], ["Al", "8i", 0.0669, 0.739, 0]], "relaxed_in": "r²SCAN", "starting_structure": "a calculated one from the Materials Project"}, "values": {"has_imaginary_modes": false, "highest_frequency_cm-1": 395, "optical_frequencies_at_gamma_cm-1": [99, 99, 102, 107, 109, 109, 112, 112, 112, 112, 112, 115, 127, 132, 132, 142, 142, 144, 145, 146, 149, 149, 150, 150, 150, 151, 155, 158, 158, 158, 159, 161, 161, 161, 161, 165, 169, 170, 170, 172, 178, 178, 178, 183, 184, 184, 188, 188, 198, 199, 206, 209, 212, 255, 255, 263, 265, 268, 268, 268, 275, 285, 285, 286, 292, 292, 294, 296, 296, 297, 300, 300, 301, 301, 301, 325, 326, 327, 328, 338, 338, 352, 356, 366, 366, 395, 395], "frequencies_at_zone_boundary_cm-1": {"X": [57, 57, 59, 59, 102, 102, 104, 104, 109, 109, 112, 112, 116, 116, 120, 120, 128, 128, 139, 139, 140, 140, 149, 149, 150, 150, 152, 152, 153, 153, 154, 154, 161, 161, 161, 161, 165, 165, 167, 167, 172, 172, 175, 175, 176, 176, 181, 181, 186, 186, 197, 197, 202, 202, 204, 204, 255, 255, 264, 264, 265, 265, 273, 273, 284, 284, 290, 290, 292, 292, 296, 296, 300, 300, 301, 301, 302, 302, 326, 326, 327, 327, 339, 339, 355, 355, 366, 366, 394, 394], "M": [76, 76, 78, 78, 82, 82, 82, 82, 110, 110, 113, 113, 130, 130, 131, 131, 134, 134, 134, 134, 140, 140, 146, 146, 147, 147, 147, 147, 152, 152, 153, 153, 157, 157, 161, 161, 164, 164, 169, 169, 170, 170, 177, 177, 178, 178, 180, 180, 189, 189, 195, 195, 198, 198, 206, 206, 254, 254, 264, 264, 267, 267, 270, 270, 287, 287, 290, 290, 292, 292, 299, 299, 299, 299, 301, 301, 301, 301, 326, 326, 328, 328, 338, 338, 356, 356, 366, 366, 393, 393], "Z": [103, 103, 105, 105, 126, 126, 132, 132, 134, 134, 137, 137, 141, 141, 142, 142, 142, 142, 144, 144, 153, 153, 154, 154, 155, 155, 156, 156, 157, 157, 157, 157, 160, 160, 163, 163, 171, 171, 179, 179, 179, 179, 179, 179, 184, 184, 195, 195, 196, 196, 200, 200, 202, 202, 209, 209, 211, 211, 220, 220, 261, 261, 270, 270, 286, 286, 287, 287, 289, 289, 293, 293, 294, 294, 297, 297, 302, 302, 328, 328, 333, 333, 341, 341, 352, 352, 370, 370, 388, 388], "R": [109, 109, 115, 115, 118, 118, 124, 124, 134, 134, 135, 135, 137, 137, 143, 143, 143, 143, 147, 147, 150, 150, 152, 152, 154, 154, 155, 155, 156, 156, 158, 158, 165, 165, 165, 165, 174, 174, 176, 176, 177, 177, 178, 178, 190, 190, 192, 192, 196, 196, 197, 197, 203, 203, 207, 207, 215, 215, 221, 221, 258, 258, 271, 271, 283, 283, 287, 287, 290, 290, 290, 290, 298, 298, 299, 299, 302, 302, 328, 328, 331, 331, 342, 342, 354, 354, 371, 371, 387, 387], "A": [115, 115, 118, 118, 121, 121, 125, 125, 129, 129, 129, 129, 134, 134, 136, 136, 150, 150, 153, 153, 154, 154, 154, 154, 155, 155, 159, 159, 159, 159, 161, 161, 164, 164, 164, 164, 167, 167, 174, 174, 178, 178, 180, 180, 186, 186, 190, 190, 192, 192, 194, 194, 208, 208, 214, 214, 215, 215, 220, 220, 259, 259, 270, 270, 280, 280, 287, 287, 288, 288, 293, 293, 294, 294, 299, 299, 303, 303, 329, 329, 332, 332, 343, 343, 355, 355, 371, 371, 387, 387]}, "dispersion_cm-1": {"(ζ, 0, 0)": {"ζ = 0": [0, 0, 0, 99, 99, 102, 107, 109, 109, 112, 112, 112, 112, 112, 115, 127, 132, 132, 142, 142, 145, 145, 146, 149, 149, 149, 149, 150, 151, 155, 158, 158, 158, 159, 161, 161, 161, 161, 165, 169, 170, 170, 172, 178, 178, 179, 183, 184, 184, 188, 188, 198, 199, 206, 209, 212, 255, 255, 263, 265, 268, 268, 268, 275, 285, 285, 286, 292, 292, 294, 296, 296, 297, 300, 300, 301, 301, 301, 325, 326, 327, 328, 338, 338, 352, 356, 366, 366, 395, 395], "ζ = 1/4*": [29, 29, 53, 82, 86, 100, 107, 108, 109, 111, 112, 113, 114, 119, 125, 127, 130, 130, 138, 139, 142, 146, 147, 148, 148, 149, 151, 151, 151, 153, 157, 157, 158, 160, 161, 162, 162, 162, 167, 167, 170, 172, 173, 175, 176, 181, 181, 182, 187, 188, 189, 200, 200, 204, 207, 210, 255, 255, 263, 265, 266, 266, 270, 275, 284, 285, 288, 291, 292, 293, 296, 297, 298, 301, 301, 301, 301, 302, 325, 326, 327, 327, 338, 338, 353, 356, 366, 366, 394, 394], "ζ = 1/2": [57, 57, 59, 59, 102, 102, 104, 104, 109, 109, 112, 112, 116, 116, 120, 120, 128, 128, 139, 139, 140, 140, 149, 149, 150, 150, 152, 152, 153, 153, 154, 154, 161, 161, 161, 161, 165, 165, 167, 167, 172, 172, 175, 175, 176, 176, 181, 181, 186, 186, 197, 197, 202, 202, 204, 204, 255, 255, 264, 264, 265, 265, 273, 273, 284, 284, 290, 290, 292, 292, 296, 296, 300, 300, 301, 301, 302, 302, 326, 326, 327, 327, 339, 339, 355, 355, 366, 366, 394, 394]}, "(ζ, ζ, 0)": {"ζ = 0": [0, 0, 0, 99, 99, 102, 107, 109, 109, 112, 112, 112, 112, 112, 115, 127, 132, 132, 142, 142, 145, 145, 146, 149, 149, 149, 149, 150, 151, 155, 158, 158, 158, 159, 161, 161, 161, 161, 165, 169, 170, 170, 172, 178, 178, 179, 183, 184, 184, 188, 188, 198, 199, 206, 209, 212, 255, 255, 263, 265, 268, 268, 268, 275, 285, 285, 286, 292, 292, 294, 296, 296, 297, 300, 300, 301, 301, 301, 325, 326, 327, 328, 338, 338, 352, 356, 366, 366, 395, 395], "ζ = 1/4*": [40, 42, 74, 85, 85, 89, 92, 102, 110, 110, 113, 113, 114, 124, 126, 128, 133, 137, 138, 141, 141, 143, 144, 148, 148, 149, 150, 150, 151, 153, 155, 155, 158, 159, 160, 162, 163, 165, 166, 168, 169, 172, 175, 175, 175, 181, 182, 183, 184, 189, 191, 200, 200, 201, 206, 208, 254, 255, 263, 265, 265, 267, 269, 274, 285, 285, 289, 291, 292, 293, 297, 297, 298, 301, 301, 301, 301, 302, 325, 327, 327, 328, 338, 339, 354, 356, 366, 366, 394, 394], "ζ = 1/2": [76, 76, 78, 78, 82, 82, 82, 82, 110, 110, 113, 113, 130, 130, 131, 131, 134, 134, 134, 134, 140, 140, 146, 146, 147, 147, 147, 147, 152, 152, 153, 153, 157, 157, 161, 161, 164, 164, 169, 169, 170, 170, 177, 177, 178, 178, 180, 180, 189, 189, 195, 195, 198, 198, 206, 206, 254, 254, 264, 264, 267, 267, 270, 270, 287, 287, 290, 290, 292, 292, 299, 299, 299, 299, 301, 301, 301, 301, 326, 326, 328, 328, 338, 338, 356, 356, 366, 366, 393, 393]}, "(0, 0, ζ)": {"ζ = 0": [0, 0, 0, 99, 99, 102, 107, 109, 109, 112, 112, 112, 112, 112, 115, 127, 132, 132, 142, 142, 145, 145, 146, 149, 149, 149, 149, 150, 151, 155, 158, 158, 158, 159, 161, 161, 161, 161, 165, 169, 170, 170, 172, 178, 178, 179, 183, 184, 184, 188, 188, 198, 199, 206, 209, 212, 255, 255, 263, 265, 268, 268, 268, 275, 285, 285, 286, 292, 292, 294, 296, 296, 297, 300, 300, 301, 301, 301, 325, 326, 327, 328, 338, 338, 352, 356, 366, 366, 395, 395], "ζ = 1/4*": [57, 57, 100, 108, 108, 115, 116, 119, 119, 120, 124, 127, 127, 128, 131, 137, 137, 138, 140, 140, 146, 148, 148, 150, 150, 152, 153, 154, 156, 157, 158, 158, 160, 160, 163, 166, 168, 168, 169, 169, 170, 176, 176, 180, 180, 182, 183, 187, 187, 190, 190, 198, 200, 200, 206, 212, 244, 244, 246, 257, 261, 261, 266, 267, 283, 285, 285, 292, 294, 294, 294, 294, 295, 297, 298, 298, 302, 302, 327, 328, 329, 331, 340, 340, 352, 354, 368, 368, 391, 391], "ζ = 1/2": [103, 103, 105, 105, 126, 126, 132, 132, 134, 134, 137, 137, 141, 141, 142, 142, 142, 142, 144, 144, 153, 153, 154, 154, 155, 155, 156, 156, 157, 157, 157, 157, 160, 160, 163, 163, 171, 171, 179, 179, 179, 179, 179, 179, 184, 184, 195, 195, 196, 196, 200, 200, 202, 202, 209, 209, 211, 211, 220, 220, 261, 261, 270, 270, 286, 286, 287, 287, 289, 289, 293, 293, 294, 294, 297, 297, 302, 302, 328, 328, 333, 333, 341, 341, 352, 352, 370, 370, 388, 388]}}, "density_of_states": {"bin_width_cm-1": 20, "percent_of_modes": [0, 0, 1, 1, 2, 6, 9, 18, 14, 9, 4, 1, 3, 4, 12, 3, 5, 3, 2, 2]}, "mean_frequency_cm-1": 210, "mean_frequency_by_element_cm-1": {"Nb": 166, "Al": 297}, "debye_temperature_of_the_mean_frequency_K": 403, "widest_gap_cm-1": 22, "branch_groups": [{"branches": 78, "range_cm-1": [0, 303], "kinetic_energy_percent": {"Nb": 76, "Al": 24}}, {"branches": 6, "range_cm-1": [325, 343], "kinetic_energy_percent": {"Al": 91}}, {"branches": 2, "range_cm-1": [352, 356], "kinetic_energy_percent": {"Al": 95}}, {"branches": 2, "range_cm-1": [366, 371], "kinetic_energy_percent": {"Al": 94}}, {"branches": 2, "range_cm-1": [387, 395], "kinetic_energy_percent": {"Al": 98}}], "zero_point_energy_meV_per_atom": 39.1, "vibrational_free_energy_meV_per_atom": {"50 K": 39, "100 K": 37, "200 K": 23, "298 K": -1, "600 K": -117, "1000 K": -329}, "vibrational_entropy_J_per_K_mol_atoms": {"50 K": 1.5, "100 K": 7.4, "200 K": 19.1, "298 K": 27.8, "600 K": 44.4, "1000 K": 56.9}, "isochoric_heat_capacity_J_per_K_mol_atoms": {"50 K": 4.3, "100 K": 12.9, "200 K": 20.4, "298 K": 22.7, "600 K": 24.3, "1000 K": 24.7}, "isochoric_specific_heat_at_298_K_J_per_g_K": 0.32, "mean_on_site_force_constant_N_per_m": {"Nb": 165, "Al": 147}, "rms_displacement_along_one_axis_at_298_K_Å": {"Nb": 0.064, "Al": 0.07}, "rms_displacement_along_one_axis_at_0_K_Å": {"Nb": 0.035, "Al": 0.048}, "rms_displacement_by_axis_at_298_K_Å": {"Nb": {"c": 0.062, "perpendicular to c": 0.065}, "Al": {"c": 0.075, "perpendicular to c": 0.067}}}, "ground_state": {"method": "r²SCAN", "program": "dft", "energy_above_hull_meV_per_atom": 0, "magnetic_order": "none"}, "notes_on_the_results": {"notes": ["The zone's boundary is listed only where a wave doubles the cell. The softest mode there has 88% of its kinetic energy on Nb and 12% on Al, and moves the atoms mostly along c."]}, "run_times": {"this_property": ["r²SCAN single point, 66 runs: from 24 s (30 atoms, 96 k-points) to 3.8 min (60 atoms, 48 k-points) on 16 vCPUs (AMD EPYC), summing to 2.5 h.", "phonopy, phonon spectrum and thermal properties from given force constants (30 atoms): 2 s on 4 vCPUs (AMD EPYC).", "phonopy, phonon density of states from given force constants (30 atoms): 2 s on 4 vCPUs (AMD EPYC).", "phonopy, phonon dispersion from given force constants (30 atoms): 2 s on 4 vCPUs (AMD EPYC).", "Together these used 40 vCPU-hours."]}}